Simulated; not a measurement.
{"material": "amorphous SiO₂/largely crystalline HfO₂ with an oxide layer of 50% La and 50% Pa", "family": "dipole layers between amorphous silica and largely crystalline hafnia", "design": {"dopant": "La", "codopant": "Pa", "share": 50}, "added_cations_1e14_per_cm2": {"La": 3.63, "Pa": 3.63}, "method": "Learned potentials made this structure. NEP89 quenched the two films, and PET-MAD relaxed them, and then, with every mass set to 25 u, melted the middle of the stack at 5000 K, held it at 3200 K for 4.5 ps, cooled it to 1400 K in 9 ps and then to 100 K, and relaxed it. r²SCAN at 500 eV (PAW, Γ point, dipole correction) then relaxed it for up to 12 steps, towards 0.12 eV/Å. Atoms tagged 0 stayed where the potentials put them, and those tagged 2 moved as one body. The undoped stacks' and crystalline oxides' values were calculated beforehand in the DFT code, with the same PAW files. A threshold shift is the vacuum step of a blank, which is the same stack with a layer of HfO₂, less this stack's.", "check_against_measurements": "This method missed its check: for six elements, differences between mean shifts were 0.32 V off, where 0.25 was allowed and predicting no change gives 0.44. That supports a large change's direction, and not its size. The other quantities are unchecked. No measured shift was compared for Pa.", "limits": "There is no silicon channel, gate metal or fixed charge, and the layer was put at the interface by hand. The potentials have no explicit long-range electrostatics. PET-MAD's energies favour large dipoles more than r²SCAN's do, so it probably exaggerates differences between layers. The slab's free faces can set its gap. The melt's height is fixed by an assumed volume for each oxide, which the added thickness mostly repeats.", "note": "This is one small glass. Its step scatters from glass to glass by 0.6 to 1.2 V, depending on the layer, so only the mean of many is a prediction. A state's shares are as the DFT code divides it among the atoms, and another division would give other shares.", "zero_of_the_shifts": "The blank only adds HfO₂ to HfO₂, which should shift nothing, yet its vacuum step lies 0.26 ± 0.05 V from that of the stack with no layer, for an unknown cause. So the zero of these shifts is unsure by about that much, and those from the blank were mostly more negative than the measured ones.", "threshold_shift_of_all_cells_V": {"mean": -0.387, "standard_error": 0.07, "cells": 128, "mean_from_the_stack_with_no_layer": -0.122}, "r2SCAN": {"vacuum_step_hafnia_less_silica_eV": -1.504, "slab_gap_eV": 3.264, "highest_filled_state_shares": {"O": 0.95, "Si": 0.0, "Hf": 0.04, "Pa": 0.0, "La": 0.0}, "lowest_empty_state_shares": {"O": 0.16, "Si": 0.0, "Hf": 0.01, "Pa": 0.82, "La": 0.01}, "threshold_shift_V": 0.089, "largest_force_left_eV_per_angstrom": 0.509, "dopants": {"La": {"effective_coordination_number": 4.97, "oxygen_bond_angstrom": 2.411, "share_of_its_oxygens_on_Si": 0.33, "share_of_its_oxygens_on_Hf": 0.5}, "Pa": {"effective_coordination_number": 5.6, "oxygen_bond_angstrom": 2.174, "share_of_its_oxygens_on_Si": 0.2, "share_of_its_oxygens_on_Hf": 0.55}}, "Si_O_Si_bridges": 44, "oxygens_on_one_Si": 8, "O_O_bonds": 0}, "structure_from_the_learned_potentials": {"cell_angstrom": [10.5, 10.5, 30.0], "elements": "O O O O O Si Si O Si Si Si O Si Si O O O Si O Si Si O O Si Si Si O O O O O Si O O O O O O O O Si O O O Si O O O O O O O O Si O O O Si Si O Si Si Si O Si O Si O O O O O Hf O O O Hf O Hf O O O O O O O Hf O O O Hf Hf O O O O Hf O O O O O O Hf Hf O Hf O Hf O O Hf O O Hf Hf O O Hf O Hf O Hf O Hf O Hf O O Hf O Hf O O Hf O O O O O O O Hf Hf O O O O O O O O O Pa O La La O La O O O O O Pa Pa La Pa", "tags": "101011000000111100101101001100010011001110100001010111001011010010110110211222221212112212212221212111111112222111222112211211122212121221211211111111111111111111111111", "positions_angstrom": [[9.341, 7.441, 10.318], [6.463, 9.793, 5.465], [8.572, 6.172, 12.485], [7.145, 3.904, 5.845], [6.636, 4.105, 18.56], [9.327, 0.813, 9.224], [5.062, 9.721, 6.303], [4.737, 3.018, 6.388], [2.286, 0.317, 6.382], [1.471, 7.931, 7.651], [6.609, 5.971, 8.738], [3.157, 4.156, 8.118], [2.953, 6.414, 11.585], [8.533, 6.144, 10.888], [1.163, 8.133, 9.264], [4.086, 5.949, 12.704], [5.326, 6.929, 8.363], [5.747, 4.28, 6.58], [1.556, 6.357, 12.411], [3.699, 2.698, 7.578], [0.013, 8.568, 10.341], [4.681, 2.294, 11.399], [3.79, 0.089, 5.746], [4.313, 2.227, 12.977], [8.681, 3.822, 6.413], [6.807, 9.943, 8.732], [9.905, 10.015, 9.956], [3.642, 7.781, 10.851], [4.597, 8.189, 6.193], [6.177, 4.528, 8.131], [0.676, 4.201, 8.757], [3.786, 1.669, 10.196], [8.748, 3.639, 8.033], [8.982, 10.395, 5.525], [8.178, 5.905, 15.624], [7.003, 6.053, 10.298], [1.889, 9.407, 7.094], [8.011, 6.479, 8.017], [9.734, 2.205, 9.951], [7.686, 0.698, 9.253], [2.194, 4.105, 9.43], [4.516, 2.015, 8.797], [4.843, 9.459, 12.378], [9.978, 0.842, 7.742], [9.97, 1.032, 6.126], [5.452, 10.163, 7.842], [8.366, 7.775, 5.702], [2.407, 2.61, 10.139], [2.732, 6.909, 7.399], [0.547, 8.772, 11.851], [0.962, 0.732, 5.518], [2.485, 9.061, 13.65], [3.243, 1.001, 13.066], [0.848, 9.118, 13.404], [9.45, 2.54, 5.766], [2.49, 1.681, 7.256], [4.868, 2.262, 16.972], [7.912, 9.303, 6.044], [4.549, 9.179, 10.797], [6.028, 9.205, 10.026], [9.066, 6.73, 6.757], [4.049, 5.003, 14.022], [4.341, 6.862, 7.054], [4.889, 5.607, 6.149], [3.777, 10.025, 13.449], [9.337, 5.275, 6.075], [9.729, 3.7, 9.31], [3.674, 0.02, 10.306], [0.046, 7.358, 7.087], [2.709, 5.301, 10.386], [9.268, 4.747, 10.444], [7.828, 9.237, 7.677], [9.622, 9.432, 22.996], [9.376, 5.907, 20.865], [1.556, 5.917, 20.636], [0.234, 0.682, 22.716], [6.953, 7.682, 24.086], [5.802, 2.432, 24.526], [4.362, 2.43, 23.006], [2.994, 9.424, 24.468], [2.886, 5.406, 15.149], [0.55, 5.932, 24.532], [5.83, 6.151, 17.084], [5.802, 5.935, 24.526], [4.553, 10.183, 14.859], [1.479, 4.211, 18.76], [6.954, 4.183, 24.092], [2.992, 5.927, 24.48], [4.093, 9.448, 20.888], [0.235, 4.18, 22.719], [9.619, 2.432, 22.998], [2.764, 7.62, 20.4], [2.956, 0.68, 22.521], [5.482, 4.18, 22.71], [2.993, 2.423, 24.485], [0.48, 5.845, 16.706], [9.62, 5.932, 22.994], [4.109, 2.439, 20.773], [0.55, 2.43, 24.535], [4.179, 7.711, 18.973], [6.9, 9.488, 20.71], [3.997, 0.589, 18.903], [0.357, 2.613, 16.995], [6.83, 4.647, 16.193], [7.991, 4.185, 20.355], [6.848, 5.918, 20.471], [0.149, 5.831, 19.145], [5.483, 7.678, 22.7], [4.365, 5.928, 23.005], [2.96, 7.668, 22.52], [8.241, 2.436, 24.464], [8.028, 7.681, 20.409], [9.345, 2.467, 20.85], [4.101, 5.898, 20.837], [1.702, 7.678, 24.105], [1.7, 4.177, 24.111], [8.21, 4.182, 22.507], [1.398, 0.732, 18.715], [5.408, 5.977, 19.027], [8.21, 0.686, 22.506], [6.95, 0.683, 24.089], [9.382, 9.411, 20.734], [2.649, 0.68, 20.421], [8.241, 9.433, 24.456], [2.757, 4.19, 20.409], [1.573, 2.443, 20.569], [7.979, 0.783, 20.385], [2.957, 4.17, 22.528], [0.551, 9.43, 24.533], [4.367, 9.428, 22.998], [5.469, 4.785, 14.748], [1.702, 0.678, 24.107], [9.278, 9.373, 17.162], [0.238, 7.683, 22.711], [5.385, 2.484, 19.093], [5.802, 9.432, 24.519], [8.242, 5.936, 24.458], [1.598, 9.349, 20.436], [8.212, 7.68, 22.504], [9.308, 0.89, 18.835], [5.493, 9.687, 17.178], [5.48, 0.682, 22.704], [0.119, 2.484, 19.035], [5.462, 9.468, 19.288], [6.718, 7.852, 18.823], [2.391, 1.299, 15.92], [9.386, 4.203, 18.893], [3.509, 3.518, 13.555], [7.638, 2.717, 15.993], [9.344, 7.417, 18.845], [4.072, 4.246, 18.805], [1.317, 9.394, 16.762], [5.631, 1.957, 13.852], [0.077, 9.39, 18.772], [1.49, 7.437, 18.6], [2.487, 3.49, 16.687], [10.259, 5.814, 13.766], [6.558, 0.775, 18.877], [7.43, 8.03, 16.536], [6.811, 2.531, 20.61], [7.697, 10.306, 15.235], [0.332, 7.912, 14.436], [0.236, 0.003, 13.885], [3.528, 8.099, 16.226], [1.822, 7.206, 16.223], [3.341, 10.304, 16.776], [10.012, 0.774, 15.815], [6.277, 1.117, 15.736]]}, "structure_after_r2SCAN": {"cell_angstrom": [10.5, 10.5, 30.0], "elements": "O O O O O Si Si O Si Si Si O Si Si O O O Si O Si Si O O Si Si Si O O O O O Si O O O O O O O O Si O O O Si O O O O O O O O Si O O O Si Si O Si Si Si O Si O Si O O O O O Hf O O O Hf O Hf O O O O O O O Hf O O O Hf Hf O O O O Hf O O O O O O Hf Hf O Hf O Hf O O Hf O O Hf Hf O O Hf O Hf O Hf O Hf O Hf O O Hf O Hf O O Hf O O O O O O O Hf Hf O O O O O O O O O Pa O La La O La O O O O O Pa Pa La Pa", "tags": "101011000000111100101101001100010011001110100001010111001011010010110110211222221212112212212221212111111112222111222112211211122212121221211211111111111111111111111111", "positions_angstrom": [[9.394, 7.466, 10.29], [6.463, 9.793, 5.465], [8.658, 6.247, 12.455], [7.145, 3.904, 5.845], [7.538, 4.427, 18.344], [9.329, 0.823, 9.227], [5.062, 9.721, 6.303], [4.737, 3.018, 6.388], [2.286, 0.317, 6.382], [1.471, 7.931, 7.651], [6.609, 5.971, 8.738], [3.157, 4.156, 8.118], [3.165, 6.406, 11.557], [8.558, 6.185, 10.863], [1.198, 8.156, 9.251], [4.5, 5.893, 12.405], [5.326, 6.929, 8.363], [5.747, 4.28, 6.58], [1.959, 6.423, 12.629], [3.699, 2.698, 7.578], [0.061, 8.597, 10.324], [4.74, 2.36, 11.331], [3.79, 0.089, 5.746], [4.571, 2.268, 12.925], [8.681, 3.822, 6.413], [6.807, 9.943, 8.732], [9.928, 10.04, 9.975], [3.715, 7.797, 10.789], [4.597, 8.189, 6.193], [6.177, 4.528, 8.131], [0.676, 4.201, 8.757], [3.797, 1.69, 10.194], [8.748, 3.639, 8.033], [8.982, 10.395, 5.525], [8.839, 5.939, 15.452], [7.021, 6.081, 10.294], [1.889, 9.407, 7.094], [8.011, 6.479, 8.017], [9.734, 2.215, 9.964], [7.69, 0.705, 9.243], [2.194, 4.116, 9.428], [4.516, 2.015, 8.797], [4.989, 9.45, 12.306], [9.978, 0.842, 7.742], [9.97, 1.032, 6.126], [5.452, 10.163, 7.842], [8.366, 7.775, 5.702], [2.417, 2.626, 10.152], [2.732, 6.909, 7.399], [0.702, 8.757, 11.8], [0.962, 0.732, 5.518], [2.705, 9.089, 13.641], [3.504, 1.047, 13.121], [1.036, 9.21, 13.316], [9.45, 2.54, 5.766], [2.49, 1.681, 7.256], [5.987, 2.88, 16.705], [7.912, 9.303, 6.044], [4.603, 9.187, 10.753], [6.072, 9.182, 9.998], [9.066, 6.73, 6.757], [4.628, 5.118, 13.819], [4.341, 6.862, 7.054], [4.889, 5.607, 6.149], [4.037, 10.049, 13.444], [9.337, 5.275, 6.075], [9.729, 3.704, 9.307], [3.711, 0.04, 10.329], [0.046, 7.358, 7.087], [2.669, 5.328, 10.394], [9.279, 4.774, 10.427], [7.828, 9.237, 7.677], [10.52, 9.722, 22.707], [10.259, 6.178, 20.566], [2.434, 6.201, 20.296], [1.133, 0.973, 22.427], [7.852, 7.972, 23.798], [6.701, 2.722, 24.237], [5.261, 2.721, 22.717], [3.892, 9.714, 24.179], [3.61, 5.693, 14.98], [1.448, 6.223, 24.243], [6.542, 6.348, 16.808], [6.701, 6.226, 24.237], [4.984, 10.158, 14.739], [2.34, 4.432, 18.496], [7.853, 4.473, 23.803], [3.891, 6.217, 24.191], [4.998, 9.779, 20.609], [1.134, 4.471, 22.43], [10.518, 2.723, 22.71], [3.594, 7.898, 20.108], [3.855, 0.971, 22.232], [6.381, 4.471, 22.421], [3.892, 2.713, 24.196], [1.207, 5.983, 16.525], [10.519, 6.223, 22.706], [5.0, 2.735, 20.518], [1.449, 2.72, 24.247], [5.022, 8.064, 18.706], [7.799, 9.758, 20.429], [4.89, 0.934, 18.622], [1.219, 2.748, 16.706], [7.389, 4.711, 16.022], [8.888, 4.48, 20.077], [7.716, 6.211, 20.218], [1.019, 6.088, 18.786], [6.382, 7.969, 22.412], [5.264, 6.219, 22.716], [3.858, 7.959, 22.231], [9.14, 2.726, 24.175], [8.89, 7.93, 20.133], [10.239, 2.73, 20.56], [4.975, 6.198, 20.546], [2.601, 7.968, 23.816], [2.599, 4.468, 23.823], [9.109, 4.472, 22.218], [2.277, 0.901, 18.449], [6.25, 6.294, 18.782], [9.108, 0.977, 22.218], [7.849, 0.973, 23.8], [10.27, 9.696, 20.44], [3.54, 0.94, 20.143], [9.14, 9.723, 24.168], [3.633, 4.46, 20.132], [2.464, 2.692, 20.28], [8.87, 1.072, 20.106], [3.856, 4.46, 22.239], [1.45, 9.72, 24.244], [5.266, 9.719, 22.709], [6.084, 4.908, 14.471], [2.601, 0.969, 23.818], [9.908, 9.626, 16.945], [1.137, 7.973, 22.422], [6.282, 2.783, 18.848], [6.701, 9.722, 24.23], [9.141, 6.226, 24.17], [2.481, 9.601, 20.158], [9.111, 7.97, 22.215], [10.188, 1.146, 18.536], [6.262, 9.959, 16.913], [6.379, 0.973, 22.415], [1.012, 2.73, 18.756], [6.36, 9.772, 19.036], [7.549, 8.103, 18.54], [3.702, 1.557, 15.924], [10.273, 4.434, 18.61], [3.949, 3.611, 13.61], [8.374, 2.774, 15.514], [10.187, 7.686, 18.578], [4.943, 4.526, 18.554], [1.963, 9.648, 16.405], [5.987, 1.976, 13.61], [0.868, 9.638, 18.479], [2.285, 7.744, 18.232], [3.338, 3.745, 16.437], [10.389, 5.804, 13.688], [7.441, 1.06, 18.597], [8.152, 8.244, 16.21], [7.706, 2.814, 20.338], [8.2, 10.475, 15.001], [0.462, 8.05, 14.368], [0.571, 0.177, 13.696], [4.109, 8.192, 16.114], [2.325, 7.444, 15.731], [4.021, 10.288, 16.757], [10.408, 1.098, 15.63], [6.806, 1.307, 15.454]]}, "run_times": ["melt and quench of 2 cells with the learned potential PET-MAD, 64 runs (168 atoms): 1,933 to 6,230 s each on 4 vCPUs (AMD EPYC, Intel Xeon).", "r²SCAN relaxation, 128 runs (168 atoms): 371 to 2,107 s each on 16 vCPUs (AMD EPYC, Intel Xeon).", "HSE06 single point, 4 runs (168 atoms): 621 to 896 s each on 16 vCPUs (AMD EPYC, Intel Xeon)."]}